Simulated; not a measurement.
{"series": "Wet etching by water, with 6 further water molecules: MH–H with two M′H₃ groups", "what_changes": "the elements M and M′", "about": "These values are gathered from the members' own records, and the series may have further members that aren't given here. A pair of members is compared in the methods that have both. The methods disagree on it if two put it in opposite orders, each by more than any stated margin, and it's otherwise too close to tell if one is within that margin. Signs are counted likewise. A percentage is null where the mean size is within the margin. Agreement between methods doesn't show that they're right.", "quantities": [{"quantity": "the free-energy barrier at 25 °C, in kJ/mol, as the largest rise from the separate reactants, their complex or an intermediate", "methods_and_checks": ["Each cluster is a free molecule, whose name gives the bond that breaks after a dash, or as atoms 1 and 2 of its SMILES, and one step's rate isn't a film's etch rate. The functionals' values are def2-TZVPD single points by PySCF 2.15.1, in SMD water unless another continuum is named, on B3LYP-D4's structures, which a learned potential proposed, and with B3LYP-D4's vibrations. Any CCSD(T) is Psi4 1.11's DLPNO, with MP2's correction to the basis limit and ωB97M-V's solvation. The separate reactants are the cluster alone, and the etchant with its waters, each at 1 mol/L but for water, which is pure. Every method's barrier is along the path whose top is the lowest found by ωB97M-V, though it may start from a minimum beside that path, and every method's highest free energy is on that same path, which needn't be the lowest by the other methods. These calculations missed their check against measurements. ωB97M-V's barriers are 13 kJ/mol (17%) off on average for molecules in water, and order 49 of 53 clearly different pairs rightly, but its differences are about as far off as the measured ones are large. Against films' etch rates it's 27 kJ/mol (30%) off for Si, Ge and their compounds, and 44 (54%) too low for metals' oxides. It orders only 24 of 35 clear pairs of films rightly, and wrongly makes nitride faster than silica in dilute HF, and Ge slower than Si in H₂O₂."], "members": [{"member": "SiH(SiH₃)₂–H", "note": "Associative.", "ωB97M-V": 115.8, "PBE0-D3(BJ)": 99.5, "r²SCAN-D4": 94.5, "LC-ωPBE-D3(BJ)": 109.6, "ωB97M-V in C-PCM": 121.0}, {"member": "GeH(GeH₃)₂–H", "note": "Direct.", "ωB97M-V": 192.5, "PBE0-D3(BJ)": 185.4, "r²SCAN-D4": 176.1, "LC-ωPBE-D3(BJ)": 190.4, "ωB97M-V in C-PCM": 208.4}], "agreement": {"margin": 4.0, "all methods": {"on_each_member's_sign": {"agree": 2, "disagree": 0}, "on_each_pair's_order": {"agree": 1, "disagree": 0}}, "PBE0-D3(BJ) against ωB97M-V": {"on_each_member's_sign": {"agree": 2, "disagree": 0}, "on_each_pair's_order": {"agree": 1, "disagree": 0}, "mean_difference": -11.7, "mean_absolute_difference_as_percent_of_the_mean_size": 7.6, "mean_absolute_difference_in_changes_between_members_as_percent_of_their_mean_size": 12.0}, "r²SCAN-D4 against ωB97M-V": {"on_each_member's_sign": {"agree": 2, "disagree": 0}, "on_each_pair's_order": {"agree": 1, "disagree": 0}, "mean_difference": -18.9, "mean_absolute_difference_as_percent_of_the_mean_size": 12.2, "mean_absolute_difference_in_changes_between_members_as_percent_of_their_mean_size": 6.4}, "LC-ωPBE-D3(BJ) against ωB97M-V": {"on_each_member's_sign": {"agree": 2, "disagree": 0}, "on_each_pair's_order": {"agree": 1, "disagree": 0}, "mean_difference": -4.15, "mean_absolute_difference_as_percent_of_the_mean_size": 2.7, "mean_absolute_difference_in_changes_between_members_as_percent_of_their_mean_size": 5.3}, "ωB97M-V in C-PCM against ωB97M-V": {"on_each_member's_sign": {"agree": 2, "disagree": 0}, "on_each_pair's_order": {"agree": 1, "disagree": 0}, "mean_difference": 10.6, "mean_absolute_difference_as_percent_of_the_mean_size": 6.8, "mean_absolute_difference_in_changes_between_members_as_percent_of_their_mean_size": 14.0}}}, {"quantity": "the path's highest free energy above the separate reactants at 25 °C, in kJ/mol", "methods_and_checks": ["Each cluster is a free molecule, whose name gives the bond that breaks after a dash, or as atoms 1 and 2 of its SMILES, and one step's rate isn't a film's etch rate. The functionals' values are def2-TZVPD single points by PySCF 2.15.1, in SMD water unless another continuum is named, on B3LYP-D4's structures, which a learned potential proposed, and with B3LYP-D4's vibrations. Any CCSD(T) is Psi4 1.11's DLPNO, with MP2's correction to the basis limit and ωB97M-V's solvation. The separate reactants are the cluster alone, and the etchant with its waters, each at 1 mol/L but for water, which is pure. Every method's barrier is along the path whose top is the lowest found by ωB97M-V, though it may start from a minimum beside that path, and every method's highest free energy is on that same path, which needn't be the lowest by the other methods. These calculations missed their check against measurements. ωB97M-V's barriers are 13 kJ/mol (17%) off on average for molecules in water, and order 49 of 53 clearly different pairs rightly, but its differences are about as far off as the measured ones are large. Against films' etch rates it's 27 kJ/mol (30%) off for Si, Ge and their compounds, and 44 (54%) too low for metals' oxides. It orders only 24 of 35 clear pairs of films rightly, and wrongly makes nitride faster than silica in dilute HF, and Ge slower than Si in H₂O₂."], "members": [{"member": "SiH(SiH₃)₂–H", "ωB97M-V": 115.8, "PBE0-D3(BJ)": 99.5, "r²SCAN-D4": 94.5, "LC-ωPBE-D3(BJ)": 109.6, "ωB97M-V in C-PCM": 121.0}, {"member": "GeH(GeH₃)₂–H", "ωB97M-V": 192.5, "PBE0-D3(BJ)": 185.4, "r²SCAN-D4": 176.1, "LC-ωPBE-D3(BJ)": 190.4, "ωB97M-V in C-PCM": 208.4}], "agreement": {"margin": 4.0, "all methods": {"on_each_member's_sign": {"agree": 2, "disagree": 0}, "on_each_pair's_order": {"agree": 1, "disagree": 0}}, "PBE0-D3(BJ) against ωB97M-V": {"on_each_member's_sign": {"agree": 2, "disagree": 0}, "on_each_pair's_order": {"agree": 1, "disagree": 0}, "mean_difference": -11.7, "mean_absolute_difference_as_percent_of_the_mean_size": 7.6, "mean_absolute_difference_in_changes_between_members_as_percent_of_their_mean_size": 12.0}, "r²SCAN-D4 against ωB97M-V": {"on_each_member's_sign": {"agree": 2, "disagree": 0}, "on_each_pair's_order": {"agree": 1, "disagree": 0}, "mean_difference": -18.9, "mean_absolute_difference_as_percent_of_the_mean_size": 12.2, "mean_absolute_difference_in_changes_between_members_as_percent_of_their_mean_size": 6.4}, "LC-ωPBE-D3(BJ) against ωB97M-V": {"on_each_member's_sign": {"agree": 2, "disagree": 0}, "on_each_pair's_order": {"agree": 1, "disagree": 0}, "mean_difference": -4.15, "mean_absolute_difference_as_percent_of_the_mean_size": 2.7, "mean_absolute_difference_in_changes_between_members_as_percent_of_their_mean_size": 5.3}, "ωB97M-V in C-PCM against ωB97M-V": {"on_each_member's_sign": {"agree": 2, "disagree": 0}, "on_each_pair's_order": {"agree": 1, "disagree": 0}, "mean_difference": 10.6, "mean_absolute_difference_as_percent_of_the_mean_size": 6.8, "mean_absolute_difference_in_changes_between_members_as_percent_of_their_mean_size": 14.0}}}, {"quantity": "the free energy of the whole reaction with the neutral reagent, between separate molecules with no explicit water at 25 °C, in kJ/mol", "methods_and_checks": ["Each cluster is a free molecule, whose name gives the bond that breaks after a dash, or as atoms 1 and 2 of its SMILES, and one step's rate isn't a film's etch rate. The functionals' values are def2-TZVPD single points by PySCF 2.15.1, in SMD water unless another continuum is named, on B3LYP-D4's structures, which a learned potential proposed, and with B3LYP-D4's vibrations. Any CCSD(T) is Psi4 1.11's DLPNO, with MP2's correction to the basis limit and ωB97M-V's solvation. The separate reactants are the cluster alone, and the etchant with its waters, each at 1 mol/L but for water, which is pure.", "Against eight measured equilibria, ωB97M-V's net reactions are 28 kJ/mol (109%) too favourable for the four in which HF replaces a borate's OH, and 6 (47%) off on average for the rest."], "members": [{"member": "SiH(SiH₃)₂–H", "ωB97M-V": -41.3, "PBE0-D3(BJ)": -34.7, "r²SCAN-D4": -45.9, "LC-ωPBE-D3(BJ)": -37.4, "CCSD(T)": -39.3, "ωB97M-V in C-PCM": -48.6}, {"member": "GeH(GeH₃)₂–H", "ωB97M-V": 6.4, "PBE0-D3(BJ)": 11.6, "r²SCAN-D4": 1.1, "LC-ωPBE-D3(BJ)": 10.6, "CCSD(T)": 9.6, "ωB97M-V in C-PCM": 5.1}], "agreement": {"margin": 4.0, "all methods": {"on_each_member's_sign": {"agree": 1, "disagree": 0, "too_close_to_tell": 1}, "on_each_pair's_order": {"agree": 1, "disagree": 0}}, "PBE0-D3(BJ) against ωB97M-V": {"on_each_member's_sign": {"agree": 2, "disagree": 0}, "on_each_pair's_order": {"agree": 1, "disagree": 0}, "mean_difference": 5.9, "mean_absolute_difference_as_percent_of_the_mean_size": 24.7, "mean_absolute_difference_in_changes_between_members_as_percent_of_their_mean_size": 2.9}, "r²SCAN-D4 against ωB97M-V": {"on_each_member's_sign": {"agree": 1, "disagree": 0, "too_close_to_tell": 1}, "on_each_pair's_order": {"agree": 1, "disagree": 0}, "mean_difference": -4.95, "mean_absolute_difference_as_percent_of_the_mean_size": 20.8, "mean_absolute_difference_in_changes_between_members_as_percent_of_their_mean_size": 1.5}, "LC-ωPBE-D3(BJ) against ωB97M-V": {"on_each_member's_sign": {"agree": 2, "disagree": 0}, "on_each_pair's_order": {"agree": 1, "disagree": 0}, "mean_difference": 4.05, "mean_absolute_difference_as_percent_of_the_mean_size": 17.0, "mean_absolute_difference_in_changes_between_members_as_percent_of_their_mean_size": 0.6}, "CCSD(T) against ωB97M-V": {"on_each_member's_sign": {"agree": 2, "disagree": 0}, "on_each_pair's_order": {"agree": 1, "disagree": 0}, "mean_difference": 2.6, "mean_absolute_difference_as_percent_of_the_mean_size": 10.9, "mean_absolute_difference_in_changes_between_members_as_percent_of_their_mean_size": 2.5}, "ωB97M-V in C-PCM against ωB97M-V": {"on_each_member's_sign": {"agree": 2, "disagree": 0}, "on_each_pair's_order": {"agree": 1, "disagree": 0}, "mean_difference": -4.3, "mean_absolute_difference_as_percent_of_the_mean_size": 18.0, "mean_absolute_difference_in_changes_between_members_as_percent_of_their_mean_size": 12.6}}}]}